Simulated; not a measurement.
{"material": "Mo₂N on Ge(001)", "family": "metallic compounds on silicon and germanium", "design": {"semiconductor": "Ge", "face": "(001)", "contact": "Mo2N"}, "name": "Mo₂N on Ge(001)", "semiconductor": "Ge", "semiconductor_face": "(001)", "contact": "Mo2N", "contact_structure": "relaxed from COD 1541975", "contact_space_group": "I4_1/amd", "spin": "none, so any magnetic order is left out", "terminating_element": null, "segregated_element": null, "method": "Periodic cells of alternating semiconductor and contact, each with two interfaces and its own orientation of the contact, which takes the strain. The learned potential PET-MAD chose each cell's endings and arrangement. Our DFT code then relaxed all but the semiconductor's middle in r²SCAN (PAW, 480 eV). A barrier joins r²SCAN's Fermi level to the bulk's HSE06 band edges through the electrostatic potential in that middle, with spin–orbit coupling in the valence edge. It and the interface energy are means of the cell's two interfaces. The interface energy is against the bulk semiconductor and the strained contact, whose strain energy is the learned potential's, at the chemical potentials given, which are in the middle of any range that is left free, and against the pure element for any added atoms. That with no reservoir has each cell at the potentials that favour it least, of those that the two crystals allow. A relaxation has settled once its forces are under 0.12 eV/Å and the next step promises under 0.03 eV, or once they are under 0.35 eV/Å and two steps have gained under 0.03 eV.", "check_against_measurements": {"summary": "This method failed its comparison with measurements on such contacts. Against published barriers of 12 compound contacts on Si and Ge, half of them sputtered nitrides and most with one reading, it was 0.30 eV off (root mean square). The difference between two contacts was 0.36 eV off, which is worse than the 0.26 eV of predicting none, and had the right sign in only 7 of 18 pairs that differ by 0.2 eV or more. Three of the nitrides, including the worst miss, had an amorphous layer at the interface, which the calculation lacks, but it fails without them too. SiGe and interface energies are unchecked. So these values are this method's, and aren't known to be a real contact's.", "properties": {}}, "known_limit": "In the comparison with measurements, six of the seven contacts on Ge whose electron barriers were calculated under 0.35 eV measure 0.49 to 0.60 eV. So a low calculated electron barrier on Ge, or a high one for holes, is probably not a real contact's.", "notes": ["every interface is clean and at 0 K; the search lets the outer 3 to 4 Å of each crystal mix, which for a reactive metal can take up most or all of the contact, as that may be only 11 Å thick", "the search is short and can miss the lowest arrangement, and the barriers have no image lowering or band bending", "the k-mesh is shifted to leave out the zone's centre, so states at a band's very edge aren't sampled; a negative barrier means that the Fermi level lies in the band, and its size is rough", "VASP supplied the band edges' small steps from the k-mesh to the true extrema, and the spin–orbit shift"], "caution": "Some of these results are doubtful; see the notes after them.", "electron_barrier_eV": 0.64, "hole_barrier_eV": 0.01, "hse06_band_gap_eV": 0.65, "interface_energy_J_per_m2": 1.03, "interface_energy_with_no_reservoir_J_per_m2": 1.14, "values_are": "means over the cells", "cells_without_a_result": 0, "barrier_standard_error_eV": 0.07, "barrier_standard_error_is": "from the 0.14 eV by which such a contact's cells usually scatter", "chemical_potentials_against_the_elements_eV": {"Ge": 0.0, "Mo": -0.24, "N": -0.48}, "cells": [{"contact_face": "(110)", "contact_strains_percent": [1.3, 0.0], "area_angstrom2": 96.6, "formula": "Ge90Mo72N38", "electron_barrier_eV": 0.66, "hole_barrier_eV": -0.01, "interface_energy_J_per_m2": 1.13, "k_mesh": [4, 2, 1], "largest_force_eV_per_angstrom": 0.088, "relaxation_settled": true, "thickest_mixed_layer_angstrom": 0.0, "contact_atoms": 110, "contact_atoms_over_3.6_angstrom_from_the_semiconductors": 74, "structure_from_the_learned_potential": {"lattice_angstrom": [[8.027, 0.0, 0.0], [0.0, 12.04, 0.0], [2.002, -1.977, 34.896]], "species": ["Mo", "Mo", "Mo", "Mo", "Mo", "Mo", "Mo", "Mo", "N", "N", "N", "N", "Mo", "Mo", "Mo", "N", "Mo", "Mo", "N", "Mo", "Mo", "N", "Mo", "N", "Mo", "Mo", "Mo", "Mo", "N", "Mo", "Mo", "N", "N", "Mo", "Mo", "N", "N", "Ge", "Ge", "Ge", "Ge", "Ge", "Ge", "Ge", "Ge", "Ge", "Ge", "Ge", "Ge", "Ge", "Ge", "Ge", "Ge", "Ge", "Ge", "Ge", "Ge", "Ge", "Ge", "Ge", "Ge", "Ge", "Ge", "Ge", "Ge", "Ge", "Ge", "Ge", "Ge", "Ge", "Ge", "Ge", "Ge", "Ge", "Ge", "Ge", "Ge", "Ge", "Ge", "Ge", "Ge", "Ge", "Ge", "Ge", "Ge", "Ge", "Ge", "Ge", "Ge", "Ge", "Ge", "Ge", "Ge", "Ge", "Ge", "Ge", "Ge", "Ge", "Ge", "Ge", "Ge", "Ge", "Ge", "Ge", "Ge", "Ge", "Ge", "Ge", "Ge", "Ge", "Ge", "Ge", "Ge", "Ge", "Ge", "Ge", "Ge", "Ge", "Ge", "Ge", "Ge", "Ge", "Ge", "Ge", "Ge", "Ge", "Ge", "N", "N", "Mo", "Mo", "N", "N", "Mo", "Mo", "N", "Mo", "Mo", "Mo", "Mo", "Mo", "N", "N", "Mo", "Mo", "N", "Mo", "Mo", "N", "Mo", "Mo", "Mo", "N", "N", "N", "N", "Mo", "Mo", "Mo", "Mo", "Mo", "Mo", "Mo", "Mo", "N", "N", "N", "N", "Mo", "Mo", "Mo", "Mo", "Mo", "Mo", "Mo", "Mo", "N", "N", "N", "N", "Mo", "Mo", "Mo", "Mo", "Mo", "Mo", "Mo", "Mo", "N", "N", "N", "N", "Mo", "Mo", "Mo", "Mo", "Mo", "Mo", "Mo", "Mo"], "cartesian_positions_angstrom": [[1.932, 8.513, -13.813], [2.145, 11.514, -13.794], [6.158, 8.461, -13.794], [5.956, 11.572, -13.797], [5.904, 5.507, -13.727], [2.155, 5.476, -13.732], [6.154, 2.464, -13.698], [1.936, 2.508, -13.694], [4.044, 8.5, -13.767], [0.019, 5.46, -13.736], [4.04, 2.498, -13.732], [0.029, 11.508, -13.746], [3.924, 10.072, -12.36], [7.953, 7.063, -12.321], [0.073, 9.922, -12.34], [6.012, 10.009, -12.366], [4.065, 0.963, -12.256], [7.883, 1.025, -12.254], [2.071, 7.033, -12.281], [4.163, 6.95, -12.232], [0.083, 3.905, -12.213], [1.947, 0.933, -12.226], [3.885, 4.028, -12.166], [5.983, 3.967, -12.212], [5.945, 11.502, -10.922], [6.114, 8.521, -10.899], [1.946, 8.546, -10.897], [2.08, 11.433, -10.875], [8.043, 5.518, -10.829], [2.056, 5.514, -10.799], [6.006, 5.587, -10.793], [4.012, 11.523, -10.763], [0.017, 8.449, -10.751], [6.1, 2.453, -10.727], [1.906, 2.431, -10.721], [4.027, 5.532, -10.651], [8.015, 2.45, -10.635], [4.002, 9.394, -9.61], [8.027, 10.538, -9.591], [4.002, 2.424, -9.477], [1.95, 0.555, -8.62], [2.032, 7.3, -8.613], [6.088, 0.56, -8.62], [6.005, 7.286, -8.595], [6.067, 4.294, -8.526], [1.942, 4.282, -8.511], [8.033, 7.901, -7.235], [4.021, 0.084, -7.238], [4.015, 7.819, -7.156], [4.012, 4.028, -7.112], [8.033, 0.183, -7.106], [8.016, 4.073, -7.055], [4.015, 1.998, -5.686], [4.012, 5.967, -5.606], [4.016, 10.005, -5.798], [0.0, 2.089, -5.627], [0.001, 6.056, -5.637], [0.001, 10.033, -5.791], [6.02, 10.033, -4.257], [6.02, 2.007, -4.257], [6.02, 6.02, -4.257], [2.007, 10.033, -4.257], [2.007, 2.007, -4.257], [2.007, 6.02, -4.257], [6.02, 12.04, -2.838], [6.02, 4.013, -2.838], [6.02, 8.027, -2.838], [2.007, 12.04, -2.838], [2.007, 4.013, -2.838], [2.007, 8.027, -2.838], [0.0, 8.027, -1.419], [0.0, 0.0, -1.419], [0.0, 4.013, -1.419], [4.013, 8.027, -1.419], [4.013, 0.0, -1.419], [4.013, 4.013, -1.419], [0.0, 10.033, 0.0], [0.0, 2.007, 0.0], [0.0, 6.02, 0.0], [4.013, 10.033, 0.0], [4.013, 2.007, 0.0], [4.013, 6.02, 0.0], [2.007, 6.02, 1.419], [2.007, 10.033, 1.419], [2.007, 2.007, 1.419], [6.02, 6.02, 1.419], [6.02, 10.033, 1.419], [6.02, 2.007, 1.419], [2.007, 8.027, 2.838], [2.007, 12.04, 2.838], [2.007, 4.013, 2.838], [6.02, 8.027, 2.838], [6.02, 12.04, 2.838], [6.02, 4.013, 2.838], [4.013, 4.013, 4.257], [4.013, 8.027, 4.257], [4.013, 0.0, 4.257], [8.027, 4.013, 4.257], [8.027, 8.027, 4.257], [8.027, 0.0, 4.257], [4.035, 6.034, 5.662], [3.997, 10.025, 5.63], [4.018, 2.0, 5.773], [7.998, 6.034, 5.661], [8.038, 10.024, 5.631], [8.018, 2.001, 5.775], [6.016, 9.969, 6.981], [2.001, 6.101, 7.018], [2.004, 10.06, 7.035], [6.016, 6.004, 7.118], [2.005, 1.998, 7.276], [6.015, 1.962, 7.298], [2.012, 8.078, 8.459], [1.995, 4.217, 8.53], [6.021, 8.044, 8.521], [6.016, 11.779, 8.579], [1.998, 11.882, 8.663], [6.009, 4.103, 8.691], [0.062, 8.312, 9.922], [3.96, 8.314, 9.932], [4.027, 11.282, 10.018], [3.927, 4.596, 10.046], [7.998, 11.274, 10.029], [0.057, 4.578, 10.051], [6.014, 6.465, 10.906], [1.989, 2.471, 11.01], [6.018, 1.431, 11.018], [2.006, 6.473, 12.042], [6.002, 9.554, 12.068], [0.101, 6.428, 12.135], [3.916, 6.456, 12.155], [1.988, 0.444, 12.161], [6.021, 3.514, 12.185], [4.022, 9.594, 12.202], [7.971, 9.522, 12.229], [1.983, 9.524, 12.253], [0.056, 0.516, 12.293], [7.964, 3.391, 12.301], [3.929, 0.479, 12.32], [4.088, 3.457, 12.327], [6.117, 8.04, 13.571], [4.028, 7.991, 13.627], [-0.009, 4.976, 13.64], [1.902, 7.909, 13.65], [2.093, 5.033, 13.668], [7.938, 11.061, 13.69], [5.848, 10.95, 13.676], [5.892, 4.956, 13.707], [3.975, 1.984, 13.782], [2.052, 11.07, 13.721], [6.063, 2.043, 13.768], [1.891, 1.893, 13.773], [6.026, 6.521, 15.147], [2.029, 3.488, 15.168], [2.017, 9.484, 15.154], [6.047, 0.479, 15.183], [3.905, 6.458, 15.111], [0.112, 6.502, 15.119], [4.15, 9.511, 15.14], [7.921, 9.467, 15.142], [4.145, 3.533, 15.201], [3.955, 0.409, 15.208], [7.946, 3.473, 15.213], [0.127, 0.476, 15.218], [7.914, 8.001, 16.642], [3.926, 5.008, 16.691], [7.917, 1.99, 16.688], [3.892, 10.988, 16.695], [1.968, 7.934, 16.589], [6.021, 4.958, 16.63], [1.977, 1.942, 16.673], [5.975, 10.965, 16.615], [5.842, 8.034, 16.588], [1.845, 5.034, 16.606], [5.842, 2.006, 16.666], [1.819, 11.03, 16.627], [2.124, 6.504, 18.143], [6.136, 3.502, 18.166], [2.129, 0.47, 18.169], [6.143, 9.536, 18.143], [4.08, 9.51, 18.146], [0.058, 6.516, 18.125], [4.066, 3.49, 18.183], [0.065, 0.504, 18.17], [0.182, 9.51, 18.148], [4.194, 6.504, 18.15], [0.18, 3.499, 18.164], [4.196, 0.492, 18.177], [7.915, 11.062, 19.609], [3.91, 8.04, 19.615], [7.95, 5.001, 19.619], [3.915, 1.989, 19.673], [1.97, 11.094, 19.717], [5.996, 8.077, 19.651], [2.021, 5.057, 19.689], [6.003, 2.07, 19.736], [5.841, 11.014, 19.704], [1.836, 7.995, 19.663], [5.866, 4.974, 19.703], [1.839, 1.961, 19.728]]}, "structure_relaxed_in_r2scan": {"lattice_angstrom": [[8.027, 0.0, 0.0], [0.0, 12.04, 0.0], [2.055, -2.016, 34.972]], "species": ["Mo", "Mo", "Mo", "Mo", "Mo", "Mo", "Mo", "Mo", "N", "N", "N", "N", "Mo", "Mo", "Mo", "N", "Mo", "Mo", "N", "Mo", "Mo", "N", "Mo", "N", "Mo", "Mo", "Mo", "Mo", "N", "Mo", "Mo", "N", "N", "Mo", "Mo", "N", "N", "Ge", "Ge", "Ge", "Ge", "Ge", "Ge", "Ge", "Ge", "Ge", "Ge", "Ge", "Ge", "Ge", "Ge", "Ge", "Ge", "Ge", "Ge", "Ge", "Ge", "Ge", "Ge", "Ge", "Ge", "Ge", "Ge", "Ge", "Ge", "Ge", "Ge", "Ge", "Ge", "Ge", "Ge", "Ge", "Ge", "Ge", "Ge", "Ge", "Ge", "Ge", "Ge", "Ge", "Ge", "Ge", "Ge", "Ge", "Ge", "Ge", "Ge", "Ge", "Ge", "Ge", "Ge", "Ge", "Ge", "Ge", "Ge", "Ge", "Ge", "Ge", "Ge", "Ge", "Ge", "Ge", "Ge", "Ge", "Ge", "Ge", "Ge", "Ge", "Ge", "Ge", "Ge", "Ge", "Ge", "Ge", "Ge", "Ge", "Ge", "Ge", "Ge", "Ge", "Ge", "Ge", "Ge", "Ge", "Ge", "Ge", "Ge", "N", "N", "Mo", "Mo", "N", "N", "Mo", "Mo", "N", "Mo", "Mo", "Mo", "Mo", "Mo", "N", "N", "Mo", "Mo", "N", "Mo", "Mo", "N", "Mo", "Mo", "Mo", "N", "N", "N", "N", "Mo", "Mo", "Mo", "Mo", "Mo", "Mo", "Mo", "Mo", "N", "N", "N", "N", "Mo", "Mo", "Mo", "Mo", "Mo", "Mo", "Mo", "Mo", "N", "N", "N", "N", "Mo", "Mo", "Mo", "Mo", "Mo", "Mo", "Mo", "Mo", "N", "N", "N", "N", "Mo", "Mo", "Mo", "Mo", "Mo", "Mo", "Mo", "Mo"], "cartesian_positions_angstrom": [[1.86, 8.555, -13.841], [2.112, 11.565, -13.834], [6.084, 8.549, -13.853], [5.923, 11.583, -13.836], [5.855, 5.544, -13.741], [2.088, 5.554, -13.762], [6.127, 2.523, -13.72], [1.906, 2.545, -13.73], [3.973, 8.524, -13.799], [-0.044, 5.513, -13.814], [4.021, 2.554, -13.775], [0.005, 11.56, -13.802], [3.911, 10.131, -12.42], [7.946, 7.097, -12.362], [0.049, 9.962, -12.398], [5.991, 10.051, -12.328], [4.038, 0.992, -12.345], [7.833, 1.076, -12.291], [2.091, 7.088, -12.269], [4.207, 6.97, -12.278], [0.116, 3.956, -12.254], [1.911, 0.965, -12.251], [3.834, 4.107, -12.222], [5.971, 4.034, -12.206], [5.932, 11.569, -10.928], [6.086, 8.562, -10.893], [1.973, 8.62, -10.896], [1.994, 11.449, -10.899], [8.028, 5.574, -10.823], [2.009, 5.544, -10.81], [6.024, 5.628, -10.798], [3.975, 11.568, -10.842], [0.005, 8.465, -10.832], [6.042, 2.513, -10.771], [1.92, 2.487, -10.785], [4.01, 5.582, -10.714], [7.995, 2.534, -10.738], [3.984, 9.604, -9.602], [7.984, 10.532, -9.569], [3.979, 2.333, -9.52], [1.992, 0.515, -8.606], [2.004, 7.391, -8.622], [6.106, 0.572, -8.597], [5.976, 7.398, -8.588], [6.036, 4.251, -8.546], [1.973, 4.221, -8.545], [8.016, 7.904, -7.226], [4.048, 0.085, -7.209], [3.987, 7.858, -7.158], [4.01, 4.058, -7.096], [8.049, 0.134, -7.096], [8.018, 4.036, -7.096], [4.014, 2.019, -5.681], [4.007, 5.999, -5.609], [4.016, 10.008, -5.78], [0.002, 2.069, -5.633], [0.002, 6.026, -5.654], [0.002, 10.009, -5.771], [6.02, 10.033, -4.257], [6.02, 2.007, -4.257], [6.02, 6.02, -4.257], [2.007, 10.033, -4.257], [2.007, 2.007, -4.257], [2.007, 6.02, -4.257], [6.02, 12.04, -2.838], [6.02, 4.013, -2.838], [6.02, 8.027, -2.838], [2.007, 12.04, -2.838], [2.007, 4.013, -2.838], [2.007, 8.027, -2.838], [0.0, 8.027, -1.419], [0.0, 0.0, -1.419], [0.0, 4.013, -1.419], [4.013, 8.027, -1.419], [4.013, 0.0, -1.419], [4.013, 4.013, -1.419], [0.0, 10.033, 0.0], [0.0, 2.007, 0.0], [0.0, 6.02, 0.0], [4.013, 10.033, 0.0], [4.013, 2.007, 0.0], [4.013, 6.02, 0.0], [2.007, 6.02, 1.419], [2.007, 10.033, 1.419], [2.007, 2.007, 1.419], [6.02, 6.02, 1.419], [6.02, 10.033, 1.419], [6.02, 2.007, 1.419], [2.007, 8.027, 2.838], [2.007, 12.04, 2.838], [2.007, 4.013, 2.838], [6.02, 8.027, 2.838], [6.02, 12.04, 2.838], [6.02, 4.013, 2.838], [4.013, 4.013, 4.257], [4.013, 8.027, 4.257], [4.013, 0.0, 4.257], [8.027, 4.013, 4.257], [8.027, 8.027, 4.257], [8.027, 0.0, 4.257], [4.031, 6.032, 5.657], [4.001, 10.024, 5.641], [4.01, 1.998, 5.753], [8.004, 6.035, 5.654], [8.05, 10.024, 5.631], [8.018, 2.0, 5.753], [6.033, 10.004, 6.982], [2.001, 6.087, 7.018], [2.007, 10.032, 7.057], [6.018, 6.036, 7.1], [1.997, 1.98, 7.243], [6.014, 1.971, 7.256], [2.019, 8.042, 8.503], [1.975, 4.174, 8.516], [6.029, 8.081, 8.503], [6.043, 11.832, 8.578], [2.014, 11.892, 8.654], [5.982, 4.11, 8.643], [0.038, 8.234, 9.957], [4.003, 8.281, 9.956], [4.054, 11.388, 10.01], [3.918, 4.589, 10.02], [8.025, 11.373, 10.046], [0.014, 4.535, 10.036], [6.045, 6.353, 10.936], [2.048, 2.496, 10.992], [6.056, 1.58, 11.033], [2.034, 6.553, 12.147], [6.021, 9.586, 12.135], [0.086, 6.489, 12.196], [3.984, 6.516, 12.196], [2.001, 0.436, 12.246], [6.057, 3.542, 12.269], [4.008, 9.633, 12.218], [8.019, 9.546, 12.232], [2.004, 9.576, 12.245], [0.038, 0.581, 12.313], [8.043, 3.41, 12.321], [3.944, 0.522, 12.312], [4.096, 3.534, 12.343], [6.2, 8.106, 13.639], [4.062, 8.044, 13.632], [0.08, 4.986, 13.667], [1.89, 7.961, 13.676], [2.19, 5.076, 13.699], [7.938, 11.097, 13.687], [5.832, 10.97, 13.707], [5.979, 4.984, 13.777], [4.021, 2.024, 13.746], [2.078, 11.098, 13.777], [6.108, 2.097, 13.839], [1.944, 1.93, 13.818], [6.012, 6.558, 15.199], [2.024, 3.534, 15.217], [2.058, 9.518, 15.232], [6.071, 0.494, 15.221], [3.906, 6.51, 15.129], [0.101, 6.53, 15.157], [4.183, 9.532, 15.174], [7.954, 9.537, 15.176], [4.129, 3.536, 15.263], [3.964, 0.501, 15.261], [7.945, 3.509, 15.253], [0.157, 0.501, 15.262], [8.024, 8.035, 16.67], [4.028, 5.05, 16.693], [8.007, 2.014, 16.71], [3.986, 11.029, 16.696], [2.091, 7.975, 16.617], [6.139, 4.994, 16.669], [2.104, 1.983, 16.7], [6.093, 11.006, 16.658], [5.933, 8.065, 16.619], [1.924, 5.064, 16.654], [5.895, 2.045, 16.704], [1.886, 11.075, 16.657], [2.079, 6.533, 18.194], [6.089, 3.512, 18.195], [2.079, 0.498, 18.194], [6.087, 9.554, 18.198], [3.993, 9.55, 18.184], [-0.027, 6.528, 18.166], [3.984, 3.52, 18.225], [-0.014, 0.509, 18.211], [0.15, 9.536, 18.169], [4.174, 6.522, 18.188], [0.16, 3.532, 18.207], [4.168, 0.509, 18.221], [8.003, 11.07, 19.7], [3.999, 8.044, 19.679], [8.057, 5.005, 19.698], [4.021, 2.004, 19.724], [2.08, 11.091, 19.739], [6.12, 8.074, 19.683], [2.138, 5.068, 19.727], [6.118, 2.062, 19.777], [5.904, 11.027, 19.731], [1.885, 8.012, 19.695], [5.951, 4.998, 19.732], [1.927, 1.976, 19.77]]}}, {"contact_face": "(101)", "contact_strains_percent": [4.9, -3.7], "area_angstrom2": 96.6, "formula": "Ge97Mo71N41", "electron_barrier_eV": 0.74, "hole_barrier_eV": -0.08, "interface_energy_J_per_m2": 1.14, "k_mesh": [4, 4, 1], "largest_force_eV_per_angstrom": 0.081, "relaxation_settled": true, "thickest_mixed_layer_angstrom": 0.0, "contact_atoms": 112, "contact_atoms_over_3.6_angstrom_from_the_semiconductors": 70, "structure_from_the_learned_potential": {"lattice_angstrom": [[4.013, 8.027, 0.0], [-8.027, 8.027, 0.0], [-2.961, 3.295, 37.387]], "species": ["Mo", "Mo", "Mo", "Mo", "Mo", "Mo", "Mo", "Mo", "Mo", "Mo", "Mo", "Mo", "N", "N", "N", "N", "N", "Mo", "Mo", "Mo", "Mo", "Mo", "N", "Mo", "N", "Mo", "Mo", "N", "N", "N", "Ge", "Ge", "Ge", "Ge", "Ge", "Ge", "Ge", "Ge", "Ge", "Ge", "Ge", "Ge", "Ge", "Ge", "Ge", "Ge", "Ge", "Ge", "Ge", "Ge", "Ge", "Ge", "Ge", "Ge", "Ge", "Ge", "Ge", "Ge", "Ge", "Ge", "Ge", "Ge", "Ge", "Ge", "Ge", "Ge", "Ge", "Ge", "Ge", "Ge", "Ge", "Ge", "Ge", "Ge", "Ge", "Ge", "Ge", "Ge", "Ge", "Ge", "Ge", "Ge", "Ge", "Ge", "Ge", "Ge", "Ge", "Ge", "Ge", "Ge", "Ge", "Ge", "Ge", "Ge", "Ge", "Ge", "Ge", "Ge", "Ge", "Ge", "Ge", "Ge", "Ge", "Ge", "Ge", "Ge", "Ge", "Ge", "Ge", "Ge", "Ge", "Ge", "Ge", "Ge", "Ge", "Ge", "Ge", "Ge", "Ge", "Ge", "Ge", "Ge", "Ge", "Ge", "Ge", "Ge", "Ge", "N", "Mo", "N", "N", "N", "N", "Mo", "Mo", "Mo", "Mo", "N", "Mo", "Mo", "Mo", "N", "N", "Mo", "Mo", "N", "N", "N", "Mo", "Mo", "Mo", "Mo", "Mo", "Mo", "Mo", "Mo", "Mo", "Mo", "Mo", "N", "N", "N", "N", "N", "Mo", "Mo", "Mo", "Mo", "Mo", "Mo", "Mo", "Mo", "Mo", "Mo", "N", "N", "N", "N", "N", "Mo", "Mo", "Mo", "Mo", "Mo", "Mo", "Mo", "Mo", "Mo", "Mo", "N", "N", "N", "N", "N", "Mo", "Mo", "Mo", "Mo", "Mo", "Mo", "Mo", "Mo", "Mo", "Mo", "N", "N", "N", "N", "N"], "cartesian_positions_angstrom": [[-4.652, 5.535, -16.112], [-4.612, 10.381, -16.075], [-0.605, 8.745, -16.072], [-0.6, 3.909, -16.063], [3.445, 7.153, -16.02], [-2.045, 6.128, -15.23], [-1.999, 10.995, -15.222], [1.998, 4.572, -15.192], [1.972, 9.328, -15.2], [-5.982, 7.824, -15.194], [-3.252, 3.687, -14.38], [-3.157, 8.592, -14.378], [-1.218, 2.895, -14.321], [-1.198, 7.697, -14.325], [2.827, 6.169, -14.28], [-1.178, 12.561, -14.271], [-5.13, 9.422, -14.269], [0.826, 2.178, -14.281], [0.785, 6.967, -14.28], [-3.184, 13.458, -14.265], [-4.32, 6.182, -13.482], [-0.356, 9.325, -13.43], [-2.395, 5.266, -13.434], [-0.27, 4.429, -13.404], [-2.339, 10.201, -13.376], [3.743, 7.754, -13.367], [-4.286, 11.055, -13.372], [1.638, 8.543, -13.332], [-6.314, 7.041, -13.338], [1.716, 3.777, -13.322], [-3.696, 8.019, -11.878], [0.005, 1.94, -11.665], [-0.002, 6.228, -11.589], [-3.984, 13.345, -11.59], [0.057, 10.83, -11.315], [-4.081, 5.364, -11.041], [-4.03, 10.244, -10.929], [2.014, 5.977, -10.193], [-1.93, 2.102, -10.102], [-1.929, 6.064, -9.998], [-6.214, 10.037, -9.922], [-2.16, 13.891, -9.905], [-1.867, 10.173, -9.807], [2.048, 8.028, -8.721], [1.943, 4.061, -8.557], [-6.088, 7.976, -8.583], [-1.879, 4.037, -8.54], [-1.968, 8.057, -8.54], [-2.023, 12.067, -8.314], [0.069, 8.022, -7.172], [-4.032, 8.019, -7.16], [3.97, 8.012, -7.145], [-3.925, 4.038, -7.092], [-4.094, 12.032, -7.065], [0.028, 4.043, -7.049], [0.0, 1.993, -5.689], [0.011, 6.057, -5.673], [0.024, 10.027, -5.704], [-3.999, 6.039, -5.681], [-4.034, 10.01, -5.684], [-4.034, 14.054, -5.678], [-6.02, 6.02, -4.257], [-6.02, 10.033, -4.257], [2.007, 6.02, -4.257], [-2.007, 2.007, -4.257], [-2.007, 6.02, -4.257], [-2.007, 10.033, -4.257], [-6.02, 8.027, -2.838], [-6.02, 12.04, -2.838], [2.007, 8.027, -2.838], [-2.007, 4.013, -2.838], [-2.007, 8.027, -2.838], [-2.007, 12.04, -2.838], [-4.013, 4.013, -1.419], [-4.013, 8.027, -1.419], [-4.013, 12.04, -1.419], [-8.027, 8.027, -1.419], [0.0, 4.013, -1.419], [0.0, 8.027, -1.419], [-4.013, 6.02, 0.0], [-4.013, 10.033, 0.0], [-4.013, 14.047, 0.0], [0.0, 2.007, 0.0], [0.0, 6.02, 0.0], [0.0, 10.033, 0.0], [-2.007, 2.007, 1.419], [-2.007, 6.02, 1.419], [-2.007, 10.033, 1.419], [-6.02, 6.02, 1.419], [-6.02, 10.033, 1.419], [2.007, 6.02, 1.419], [-2.007, 4.013, 2.838], [-2.007, 8.027, 2.838], [-2.007, 12.04, 2.838], [-6.02, 8.027, 2.838], [-6.02, 12.04, 2.838], [2.007, 8.027, 2.838], [-8.027, 8.027, 4.257], [0.0, 4.013, 4.257], [0.0, 8.027, 4.257], [-4.013, 4.013, 4.257], [-4.013, 8.027, 4.257], [-4.013, 12.04, 4.257], [-0.062, 2.002, 5.663], [0.03, 6.016, 5.691], [0.059, 10.045, 5.654], [-3.984, 6.016, 5.703], [-4.032, 10.03, 5.696], [-4.068, 14.044, 5.705], [-2.031, 13.98, 7.059], [-1.937, 10.049, 7.017], [-6.121, 10.04, 7.078], [-1.943, 6.053, 7.138], [-2.01, 2.052, 7.172], [1.967, 5.972, 7.23], [-6.073, 7.964, 8.443], [-1.827, 8.112, 8.5], [-2.057, 11.982, 8.503], [-1.891, 4.089, 8.601], [1.872, 8.048, 8.625], [1.918, 3.898, 8.659], [-3.922, 8.682, 9.579], [-4.006, 4.252, 9.837], [-4.071, 11.164, 9.812], [3.841, 7.848, 9.994], [-0.017, 8.495, 10.199], [-0.008, 3.97, 10.236], [-4.351, 5.876, 10.851], [-6.022, 6.999, 11.072], [2.395, 5.293, 11.868], [-1.731, 2.061, 11.859], [-1.668, 6.806, 11.88], [-1.678, 11.614, 11.902], [-3.579, 7.55, 11.926], [0.334, 6.103, 11.912], [0.302, 10.77, 11.926], [0.194, 1.456, 11.93], [-5.6, 8.654, 11.941], [-3.696, 12.463, 11.998], [3.253, 6.887, 12.811], [-4.772, 5.186, 12.784], [-2.784, 9.262, 12.789], [-2.8, 14.142, 12.755], [-0.769, 8.403, 12.844], [-0.8, 3.661, 12.848], [-2.846, 4.403, 12.848], [1.243, 7.677, 12.858], [1.247, 2.898, 12.868], [-4.718, 10.14, 12.928], [2.083, 4.49, 13.745], [-1.97, 10.849, 13.751], [2.085, 9.272, 13.763], [-1.954, 6.028, 13.769], [-5.93, 7.656, 13.775], [0.634, 6.674, 14.585], [-3.331, 8.266, 14.595], [0.661, 1.887, 14.607], [-3.362, 13.097, 14.609], [-3.387, 3.433, 14.61], [-2.58, 5.072, 15.64], [-2.568, 9.895, 15.659], [-6.567, 6.711, 15.608], [1.458, 3.513, 15.644], [1.451, 8.3, 15.627], [-0.533, 9.074, 15.572], [-4.541, 5.899, 15.565], [-4.546, 10.674, 15.533], [3.491, 7.501, 15.52], [-0.543, 4.272, 15.574], [-1.575, 6.622, 16.576], [-1.561, 11.448, 16.583], [-5.572, 8.23, 16.599], [-5.577, 13.085, 16.593], [-1.556, 1.813, 16.576], [0.423, 5.837, 16.572], [0.424, 10.635, 16.594], [-3.579, 7.446, 16.586], [-3.585, 12.264, 16.531], [-7.594, 9.046, 16.582], [-2.7, 4.247, 17.575], [-2.694, 9.073, 17.582], [-2.697, 13.876, 17.562], [-6.713, 10.69, 17.568], [1.323, 7.465, 17.564], [-0.206, 9.66, 18.371], [-4.214, 6.431, 18.352], [-4.206, 11.274, 18.35], [3.802, 8.041, 18.337], [-0.198, 4.846, 18.356], [-3.332, 3.256, 19.362], [-3.341, 8.064, 19.346], [-3.324, 12.903, 19.348], [0.671, 1.645, 19.327], [0.682, 6.486, 19.334], [-1.342, 7.286, 19.368], [-1.337, 12.06, 19.313], [-5.357, 8.878, 19.345], [2.666, 5.653, 19.318], [-1.34, 2.464, 19.359], [-2.371, 4.826, 20.362], [-2.368, 9.623, 20.359], [-6.384, 6.442, 20.408], [-6.387, 11.242, 20.33], [1.631, 8.055, 20.364], [-0.339, 4.015, 20.276], [-0.34, 8.831, 20.305], [-4.377, 5.578, 20.279], [-4.355, 10.422, 20.258], [-4.371, 15.22, 20.253]]}, "structure_relaxed_in_r2scan": {"lattice_angstrom": [[4.013, 8.027, 0.0], [-8.027, 8.027, 0.0], [-3.131, 3.445, 37.293]], "species": ["Mo", "Mo", "Mo", "Mo", "Mo", "Mo", "Mo", "Mo", "Mo", "Mo", "Mo", "Mo", "N", "N", "N", "N", "N", "Mo", "Mo", "Mo", "Mo", "Mo", "N", "Mo", "N", "Mo", "Mo", "N", "N", "N", "Ge", "Ge", "Ge", "Ge", "Ge", "Ge", "Ge", "Ge", "Ge", "Ge", "Ge", "Ge", "Ge", "Ge", "Ge", "Ge", "Ge", "Ge", "Ge", "Ge", "Ge", "Ge", "Ge", "Ge", "Ge", "Ge", "Ge", "Ge", "Ge", "Ge", "Ge", "Ge", "Ge", "Ge", "Ge", "Ge", "Ge", "Ge", "Ge", "Ge", "Ge", "Ge", "Ge", "Ge", "Ge", "Ge", "Ge", "Ge", "Ge", "Ge", "Ge", "Ge", "Ge", "Ge", "Ge", "Ge", "Ge", "Ge", "Ge", "Ge", "Ge", "Ge", "Ge", "Ge", "Ge", "Ge", "Ge", "Ge", "Ge", "Ge", "Ge", "Ge", "Ge", "Ge", "Ge", "Ge", "Ge", "Ge", "Ge", "Ge", "Ge", "Ge", "Ge", "Ge", "Ge", "Ge", "Ge", "Ge", "Ge", "Ge", "Ge", "Ge", "Ge", "Ge", "Ge", "Ge", "Ge", "N", "Mo", "N", "N", "N", "N", "Mo", "Mo", "Mo", "Mo", "N", "Mo", "Mo", "Mo", "N", "N", "Mo", "Mo", "N", "N", "N", "Mo", "Mo", "Mo", "Mo", "Mo", "Mo", "Mo", "Mo", "Mo", "Mo", "Mo", "N", "N", "N", "N", "N", "Mo", "Mo", "Mo", "Mo", "Mo", "Mo", "Mo", "Mo", "Mo", "Mo", "N", "N", "N", "N", "N", "Mo", "Mo", "Mo", "Mo", "Mo", "Mo", "Mo", "Mo", "Mo", "Mo", "N", "N", "N", "N", "N", "Mo", "Mo", "Mo", "Mo", "Mo", "Mo", "Mo", "Mo", "Mo", "Mo", "N", "N", "N", "N", "N"], "cartesian_positions_angstrom": [[-4.593, 5.433, -16.08], [-4.519, 10.293, -16.03], [-0.528, 8.662, -16.013], [-0.514, 3.846, -16.006], [3.538, 7.09, -15.998], [-1.994, 6.0, -15.195], [-1.959, 10.874, -15.166], [2.082, 4.457, -15.194], [2.046, 9.211, -15.183], [-5.922, 7.722, -15.19], [-3.201, 3.545, -14.343], [-3.124, 8.447, -14.361], [-1.118, 2.806, -14.336], [-1.125, 7.595, -14.346], [2.937, 6.079, -14.332], [-1.1, 12.439, -14.269], [-5.053, 9.321, -14.276], [0.927, 2.117, -14.245], [0.864, 6.848, -14.26], [-3.09, 13.391, -14.266], [-4.294, 6.122, -13.476], [-0.216, 9.153, -13.377], [-2.352, 5.138, -13.454], [-0.145, 4.297, -13.332], [-2.295, 10.048, -13.4], [3.819, 7.655, -13.318], [-4.303, 11.001, -13.353], [1.764, 8.427, -13.303], [-6.211, 6.978, -13.306], [1.833, 3.727, -13.239], [-3.624, 7.719, -11.663], [0.043, 1.832, -11.612], [0.009, 6.191, -11.57], [-3.992, 13.494, -11.574], [0.047, 10.66, -11.271], [-4.144, 5.178, -11.072], [-4.04, 10.05, -10.984], [2.01, 5.981, -10.132], [-1.914, 2.067, -10.062], [-1.968, 6.089, -10.027], [-6.196, 10.003, -9.884], [-2.164, 13.912, -9.895], [-1.911, 10.136, -9.804], [2.072, 8.015, -8.656], [1.941, 4.038, -8.547], [-6.066, 7.965, -8.537], [-1.917, 4.032, -8.541], [-1.957, 8.046, -8.507], [-2.06, 12.055, -8.333], [0.076, 8.013, -7.146], [-4.018, 8.008, -7.137], [3.992, 8.005, -7.107], [-3.962, 4.023, -7.102], [-4.109, 12.02, -7.05], [0.01, 4.044, -7.054], [-0.0, 1.996, -5.682], [0.011, 6.045, -5.664], [0.022, 10.021, -5.698], [-3.999, 6.021, -5.681], [-4.034, 10.0, -5.674], [-4.034, 14.042, -5.665], [-6.02, 6.02, -4.257], [-6.02, 10.033, -4.257], [2.007, 6.02, -4.257], [-2.007, 2.007, -4.257], [-2.007, 6.02, -4.257], [-2.007, 10.033, -4.257], [-6.02, 8.027, -2.838], [-6.02, 12.04, -2.838], [2.007, 8.027, -2.838], [-2.007, 4.013, -2.838], [-2.007, 8.027, -2.838], [-2.007, 12.04, -2.838], [-4.013, 4.013, -1.419], [-4.013, 8.027, -1.419], [-4.013, 12.04, -1.419], [-8.027, 8.027, -1.419], [0.0, 4.013, -1.419], [0.0, 8.027, -1.419], [-4.013, 6.02, 0.0], [-4.013, 10.033, 0.0], [-4.013, 14.047, 0.0], [0.0, 2.007, 0.0], [0.0, 6.02, 0.0], [0.0, 10.033, 0.0], [-2.007, 2.007, 1.419], [-2.007, 6.02, 1.419], [-2.007, 10.033, 1.419], [-6.02, 6.02, 1.419], [-6.02, 10.033, 1.419], [2.007, 6.02, 1.419], [-2.007, 4.013, 2.838], [-2.007, 8.027, 2.838], [-2.007, 12.04, 2.838], [-6.02, 8.027, 2.838], [-6.02, 12.04, 2.838], [2.007, 8.027, 2.838], [-8.027, 8.027, 4.257], [0.0, 4.013, 4.257], [0.0, 8.027, 4.257], [-4.013, 4.013, 4.257], [-4.013, 8.027, 4.257], [-4.013, 12.04, 4.257], [-0.06, 2.004, 5.651], [0.022, 6.02, 5.68], [0.053, 10.041, 5.641], [-3.992, 6.011, 5.69], [-4.024, 10.032, 5.691], [-4.067, 14.051, 5.691], [-2.035, 13.971, 7.047], [-1.939, 10.042, 7.013], [-6.112, 10.078, 7.057], [-1.958, 6.06, 7.111], [-2.012, 2.074, 7.142], [1.968, 5.983, 7.193], [-6.026, 7.988, 8.381], [-1.848, 8.098, 8.499], [-2.049, 11.982, 8.495], [-1.902, 4.102, 8.577], [1.883, 8.066, 8.562], [1.93, 3.934, 8.644], [-3.946, 8.734, 9.602], [-4.021, 4.294, 9.83], [-4.073, 11.219, 9.813], [3.917, 7.984, 9.86], [0.001, 8.387, 10.169], [-0.012, 4.033, 10.186], [-4.373, 5.939, 10.79], [-5.948, 7.16, 11.022], [2.408, 5.41, 11.901], [-1.832, 2.118, 11.814], [-1.659, 6.774, 11.776], [-1.713, 11.671, 11.874], [-3.437, 7.512, 11.875], [0.275, 6.171, 11.857], [0.267, 10.838, 11.913], [0.183, 1.55, 11.875], [-5.826, 8.844, 11.966], [-3.631, 12.557, 11.968], [3.208, 7.023, 12.798], [-4.863, 5.319, 12.771], [-2.886, 9.318, 12.78], [-2.843, 14.286, 12.725], [-0.841, 8.435, 12.827], [-0.888, 3.679, 12.809], [-2.914, 4.477, 12.866], [1.17, 7.739, 12.886], [1.144, 3.018, 12.924], [-4.76, 10.26, 12.876], [2.079, 4.59, 13.738], [-2.027, 10.922, 13.736], [2.003, 9.382, 13.757], [-2.006, 6.07, 13.784], [-6.092, 7.813, 13.77], [0.559, 6.699, 14.537], [-3.412, 8.305, 14.527], [0.553, 1.968, 14.582], [-3.414, 13.142, 14.574], [-3.485, 3.508, 14.563], [-2.606, 5.134, 15.577], [-2.592, 9.923, 15.602], [-6.615, 6.753, 15.549], [1.431, 3.552, 15.597], [1.408, 8.338, 15.546], [-0.603, 9.082, 15.56], [-4.608, 5.947, 15.578], [-4.61, 10.718, 15.485], [3.422, 7.56, 15.475], [-0.61, 4.288, 15.593], [-1.641, 6.723, 16.518], [-1.64, 11.549, 16.534], [-5.631, 8.294, 16.542], [-5.649, 13.159, 16.565], [-1.64, 1.872, 16.55], [0.336, 5.899, 16.54], [0.313, 10.698, 16.548], [-3.657, 7.53, 16.574], [-3.679, 12.327, 16.472], [-7.684, 9.106, 16.554], [-2.805, 4.315, 17.516], [-2.762, 9.159, 17.539], [-2.785, 13.936, 17.503], [-6.794, 10.761, 17.516], [1.211, 7.54, 17.513], [-0.23, 9.721, 18.332], [-4.254, 6.48, 18.332], [-4.252, 11.328, 18.329], [3.725, 8.092, 18.301], [-0.257, 4.904, 18.314], [-3.368, 3.343, 19.299], [-3.391, 8.144, 19.295], [-3.377, 12.981, 19.295], [0.617, 1.704, 19.264], [0.634, 6.551, 19.28], [-1.428, 7.321, 19.318], [-1.432, 12.089, 19.285], [-5.444, 8.894, 19.324], [2.577, 5.645, 19.294], [-1.414, 2.46, 19.334], [-2.455, 4.962, 20.272], [-2.448, 9.745, 20.29], [-6.478, 6.512, 20.373], [-6.48, 11.322, 20.291], [1.55, 8.162, 20.281], [-0.485, 4.102, 20.234], [-0.458, 8.909, 20.287], [-4.499, 5.662, 20.261], [-4.476, 10.506, 20.229], [-4.509, 15.282, 20.203]]}}, {"contact_face": "(103)", "contact_strains_percent": [3.4, -2.6], "area_angstrom2": 96.6, "formula": "Ge102Mo67N37", "electron_barrier_eV": 0.65, "hole_barrier_eV": 0.01, "interface_energy_J_per_m2": 1.19, "k_mesh": [4, 2, 1], "largest_force_eV_per_angstrom": 0.116, "relaxation_settled": true, "thickest_mixed_layer_angstrom": 0.7, "contact_atoms": 104, "contact_atoms_over_3.6_angstrom_from_the_semiconductors": 58, "structure_from_the_learned_potential": {"lattice_angstrom": [[-8.027, 0.0, 0.0], [-4.013, -12.04, 0.0], [0.527, 3.883, 37.41]], "species": ["N", "N", "N", "Mo", "Mo", "Mo", "Mo", "Mo", "Mo", "N", "N", "N", "Mo", "Mo", "Mo", "Mo", "Mo", "Mo", "Mo", "N", "N", "Mo", "Mo", "N", "Mo", "Mo", "Mo", "N", "N", "N", "Ge", "Ge", "Ge", "Mo", "Ge", "Ge", "Ge", "Ge", "Ge", "Ge", "Ge", "Ge", "Ge", "Ge", "Ge", "Ge", "Ge", "Ge", "Ge", "Ge", "Ge", "Ge", "Ge", "Ge", "Ge", "Ge", "Ge", "Ge", "Ge", "Ge", "Ge", "Ge", "Ge", "Ge", "Ge", "Ge", "Ge", "Ge", "Ge", "Ge", "Ge", "Ge", "Ge", "Ge", "Ge", "Ge", "Ge", "Ge", "Ge", "Ge", "Ge", "Ge", "Ge", "Ge", "Ge", "Ge", "Ge", "Ge", "Ge", "Ge", "Ge", "Ge", "Ge", "Ge", "Ge", "Ge", "Ge", "Ge", "Ge", "Ge", "Ge", "Ge", "Ge", "Ge", "Ge", "Ge", "Ge", "Ge", "Ge", "Ge", "Ge", "Ge", "Ge", "Ge", "Ge", "Ge", "Ge", "Ge", "Ge", "Ge", "Ge", "Ge", "Ge", "Ge", "Ge", "Ge", "Ge", "Ge", "Ge", "Ge", "Ge", "N", "Ge", "Ge", "N", "N", "Mo", "N", "Mo", "Mo", "N", "N", "Mo", "Mo", "N", "Mo", "Mo", "Mo", "Mo", "Mo", "Mo", "Mo", "N", "Mo", "N", "N", "Mo", "Mo", "Mo", "Mo", "Mo", "N", "N", "N", "Mo", "Mo", "Mo", "Mo", "Mo", "Mo", "N", "N", "N", "Mo", "Mo", "Mo", "Mo", "Mo", "Mo", "N", "N", "N", "Mo", "Mo", "Mo", "Mo", "Mo", "Mo", "N", "N", "N", "Mo", "Mo", "Mo", "Mo", "Mo", "Mo", "N", "N", "N", "Mo", "Mo", "Mo", "Mo", "Mo", "Mo"], "cartesian_positions_angstrom": [[-3.786, -7.874, -15.086], [-5.132, -11.899, -15.037], [-2.475, -3.834, -15.085], [-3.293, -5.8, -14.958], [-4.612, -9.833, -14.938], [-1.967, -1.798, -14.834], [-7.321, -9.079, -14.5], [-4.659, -1.003, -14.415], [-5.893, -5.055, -14.391], [-8.004, -11.042, -14.427], [-5.373, -3.009, -14.287], [-6.708, -7.012, -14.352], [-10.114, -8.341, -13.861], [-8.805, -4.258, -13.849], [-7.414, -0.236, -13.822], [-4.89, -7.597, -13.363], [-6.19, -11.54, -13.313], [-3.539, -3.578, -13.292], [-9.224, -10.833, -12.76], [-7.113, -4.781, -12.766], [-8.48, -8.826, -12.688], [-6.572, -2.668, -12.595], [-7.952, -6.872, -12.738], [-5.794, -0.755, -12.639], [-2.475, -6.122, -12.324], [-1.016, -1.946, -12.241], [-3.863, -10.02, -12.208], [-3.191, -8.037, -12.177], [-4.524, -12.018, -12.132], [-1.925, -3.971, -12.125], [-6.457, -9.274, -11.983], [-3.709, -1.265, -11.827], [-4.786, -5.375, -11.704], [-8.307, -4.563, -11.212], [-10.299, -10.182, -10.147], [-6.395, -5.976, -9.932], [-6.937, -2.141, -10.062], [-5.283, -9.95, -9.9], [-10.05, -6.098, -9.85], [-1.541, -1.967, -9.741], [-6.146, -0.104, -8.69], [-6.219, -3.973, -8.515], [-9.969, -8.187, -8.605], [-5.884, -7.963, -8.559], [-2.012, -4.031, -8.47], [-5.925, -11.931, -8.508], [-4.062, -0.008, -7.258], [-4.108, -3.962, -7.17], [-7.955, -8.1, -7.17], [-3.908, -7.962, -7.094], [-11.999, -12.011, -7.04], [-8.093, -4.05, -6.972], [-8.029, -6.101, -5.672], [-8.036, -1.998, -5.643], [-4.005, -5.95, -5.691], [-4.013, -1.97, -5.724], [-8.03, -10.087, -5.72], [-4.003, -9.984, -5.667], [-6.02, -10.033, -4.257], [-6.02, -6.02, -4.257], [-10.033, -10.033, -4.257], [-2.007, -6.02, -4.257], [-2.007, -2.007, -4.257], [-6.02, -2.007, -4.257], [-6.02, -8.027, -2.838], [-6.02, -4.013, -2.838], [-10.033, -8.027, -2.838], [-2.007, -4.013, -2.838], [-2.007, 0.0, -2.838], [-6.02, 0.0, -2.838], [-4.013, -12.04, -1.419], [-4.013, -8.027, -1.419], [-8.027, -12.04, -1.419], [-8.027, -8.027, -1.419], [-8.027, -4.013, -1.419], [-4.013, -4.013, -1.419], [-4.013, -10.033, 0.0], [-4.013, -6.02, 0.0], [-8.027, -10.033, 0.0], [-8.027, -6.02, 0.0], [-8.027, -2.007, 0.0], [-4.013, -2.007, 0.0], [-6.02, -2.007, 1.419], [-10.033, -10.033, 1.419], [-2.007, -2.007, 1.419], [-6.02, -10.033, 1.419], [-6.02, -6.02, 1.419], [-2.007, -6.02, 1.419], [-6.02, 0.0, 2.838], [-10.033, -8.027, 2.838], [-2.007, 0.0, 2.838], [-6.02, -8.027, 2.838], [-6.02, -4.013, 2.838], [-2.007, -4.013, 2.838], [-4.013, -4.013, 4.257], [-8.027, -12.04, 4.257], [-8.027, -4.013, 4.257], [-4.013, -12.04, 4.257], [-4.013, -8.027, 4.257], [-8.027, -8.027, 4.257], [-4.015, -2.01, 5.676], [-8.045, -10.033, 5.696], [-8.041, -2.007, 5.699], [-3.961, -10.041, 5.675], [-4.044, -6.018, 5.669], [-8.04, -6.01, 5.694], [-5.983, -10.061, 7.029], [-2.054, -6.043, 7.092], [-6.028, -5.961, 7.119], [-6.012, -1.951, 7.104], [-2.035, -2.075, 7.128], [-10.03, -10.028, 7.199], [-5.978, -8.053, 8.408], [-1.957, -0.016, 8.46], [-6.065, -3.912, 8.554], [-2.169, -4.106, 8.579], [-10.054, -7.975, 8.608], [-5.916, -0.018, 8.639], [-7.927, -8.107, 9.865], [-8.132, -4.119, 9.902], [-8.018, -0.106, 9.926], [-4.102, -7.941, 9.994], [-7.843, -12.0, 10.044], [-4.145, -3.925, 10.122], [-4.125, -10.08, 11.176], [-7.427, -6.111, 11.207], [-8.593, -2.132, 11.258], [-4.769, -5.932, 11.462], [-7.677, -9.97, 11.466], [-3.606, -1.895, 11.537], [-10.011, -10.378, 12.586], [-6.166, -0.187, 13.1], [-8.855, -6.784, 13.144], [-7.373, -3.03, 13.261], [-2.554, -4.104, 13.459], [-1.191, -0.039, 13.477], [-1.894, -2.078, 13.543], [-3.882, -8.084, 13.549], [-3.204, -6.108, 13.634], [-4.599, -10.038, 13.671], [-6.476, -7.317, 13.952], [-5.335, -3.278, 13.986], [-4.507, -1.21, 14.052], [-7.163, -9.285, 14.034], [-7.868, -11.317, 14.085], [-5.907, -5.331, 14.126], [-7.492, -0.498, 14.413], [-10.198, -8.557, 14.669], [-8.931, -4.566, 14.671], [-3.682, -3.826, 15.118], [-6.305, -11.878, 15.188], [-4.963, -7.781, 15.244], [-8.342, -9.102, 15.679], [-7.722, -7.082, 15.603], [-5.765, -1.045, 15.782], [-7.104, -5.082, 15.778], [-6.408, -3.038, 15.787], [-9.056, -11.115, 15.801], [-2.508, -6.301, 16.238], [-3.712, -10.353, 16.171], [-1.11, -2.259, 16.232], [-1.976, -4.236, 16.381], [-0.497, -0.254, 16.34], [-3.241, -8.288, 16.437], [-5.282, -5.486, 16.781], [-6.632, -9.511, 16.884], [-3.916, -1.494, 16.736], [-9.483, -8.798, 17.348], [-6.898, -0.804, 17.528], [-8.243, -4.762, 17.429], [-3.625, -6.042, 18.017], [-4.857, -10.062, 17.91], [-2.266, -2.03, 17.984], [-4.408, -7.998, 18.118], [-5.67, -12.034, 18.051], [-3.062, -3.998, 18.101], [-6.973, -7.274, 18.432], [-8.274, -11.289, 18.352], [-5.646, -3.25, 18.416], [-7.808, -9.231, 18.609], [-5.057, -1.201, 18.531], [-6.455, -5.22, 18.542], [-9.784, -6.473, 18.994], [-11.186, -10.523, 19.131], [-8.435, -2.484, 18.968], [-6.011, -9.756, 19.608], [-3.415, -1.757, 19.74], [-4.781, -5.77, 19.756], [-8.123, -7.042, 20.202], [-9.393, -11.043, 20.125], [-6.789, -3.012, 20.215], [-8.931, -8.982, 20.366], [-6.204, -0.968, 20.308], [-7.574, -4.985, 20.326], [-3.459, -8.264, 20.673], [-0.771, -0.237, 20.617], [-2.102, -4.24, 20.634], [-4.327, -10.224, 20.852], [-1.562, -2.195, 20.727], [-2.929, -6.214, 20.738], [-6.325, -7.454, 21.312], [-7.765, -11.487, 21.405], [-5.026, -3.432, 21.382], [-10.548, -10.751, 21.863], [-7.962, -2.746, 21.981], [-9.287, -6.745, 21.97]]}, "structure_relaxed_in_r2scan": {"lattice_angstrom": [[-8.027, 0.0, 0.0], [-4.013, -12.04, 0.0], [0.532, 3.855, 37.34]], "species": ["N", "N", "N", "Mo", "Mo", "Mo", "Mo", "Mo", "Mo", "N", "N", "N", "Mo", "Mo", "Mo", "Mo", "Mo", "Mo", "Mo", "N", "N", "Mo", "Mo", "N", "Mo", "Mo", "Mo", "N", "N", "N", "Ge", "Ge", "Ge", "Mo", "Ge", "Ge", "Ge", "Ge", "Ge", "Ge", "Ge", "Ge", "Ge", "Ge", "Ge", "Ge", "Ge", "Ge", "Ge", "Ge", "Ge", "Ge", "Ge", "Ge", "Ge", "Ge", "Ge", "Ge", "Ge", "Ge", "Ge", "Ge", "Ge", "Ge", "Ge", "Ge", "Ge", "Ge", "Ge", "Ge", "Ge", "Ge", "Ge", "Ge", "Ge", "Ge", "Ge", "Ge", "Ge", "Ge", "Ge", "Ge", "Ge", "Ge", "Ge", "Ge", "Ge", "Ge", "Ge", "Ge", "Ge", "Ge", "Ge", "Ge", "Ge", "Ge", "Ge", "Ge", "Ge", "Ge", "Ge", "Ge", "Ge", "Ge", "Ge", "Ge", "Ge", "Ge", "Ge", "Ge", "Ge", "Ge", "Ge", "Ge", "Ge", "Ge", "Ge", "Ge", "Ge", "Ge", "Ge", "Ge", "Ge", "Ge", "Ge", "Ge", "Ge", "Ge", "Ge", "Ge", "Ge", "N", "Ge", "Ge", "N", "N", "Mo", "N", "Mo", "Mo", "N", "N", "Mo", "Mo", "N", "Mo", "Mo", "Mo", "Mo", "Mo", "Mo", "Mo", "N", "Mo", "N", "N", "Mo", "Mo", "Mo", "Mo", "Mo", "N", "N", "N", "Mo", "Mo", "Mo", "Mo", "Mo", "Mo", "N", "N", "N", "Mo", "Mo", "Mo", "Mo", "Mo", "Mo", "N", "N", "N", "Mo", "Mo", "Mo", "Mo", "Mo", "Mo", "N", "N", "N", "Mo", "Mo", "Mo", "Mo", "Mo", "Mo", "N", "N", "N", "Mo", "Mo", "Mo", "Mo", "Mo", "Mo"], "cartesian_positions_angstrom": [[-3.75, -7.871, -15.059], [-5.153, -11.873, -14.956], [-2.453, -3.848, -14.997], [-3.208, -5.808, -14.87], [-4.538, -9.852, -14.89], [-1.846, -1.815, -14.842], [-7.301, -9.115, -14.416], [-4.53, -1.033, -14.403], [-5.85, -5.029, -14.248], [-7.864, -11.106, -14.49], [-5.18, -3.068, -14.339], [-6.602, -7.057, -14.37], [-10.082, -8.352, -13.859], [-8.722, -4.287, -13.815], [-7.313, -0.252, -13.838], [-4.79, -7.583, -13.305], [-6.124, -11.568, -13.172], [-3.385, -3.581, -13.158], [-9.056, -10.777, -12.766], [-7.087, -4.809, -12.69], [-8.482, -8.824, -12.613], [-6.378, -2.684, -12.648], [-7.828, -6.933, -12.74], [-5.693, -0.727, -12.704], [-2.348, -6.161, -12.292], [-0.858, -1.955, -12.216], [-3.783, -10.013, -12.205], [-3.107, -8.033, -12.136], [-4.414, -11.996, -12.141], [-1.765, -3.964, -12.061], [-6.359, -9.288, -11.856], [-3.542, -1.274, -11.655], [-4.668, -5.345, -11.623], [-8.2, -4.593, -11.12], [-10.243, -10.18, -10.14], [-6.351, -6.079, -9.952], [-6.888, -2.146, -10.096], [-5.171, -9.984, -9.815], [-9.983, -6.065, -9.809], [-1.539, -1.947, -9.757], [-6.132, -0.123, -8.696], [-6.265, -4.029, -8.541], [-9.963, -8.178, -8.609], [-5.883, -8.012, -8.524], [-2.047, -3.994, -8.462], [-5.924, -11.947, -8.494], [-4.066, -0.005, -7.236], [-4.137, -3.964, -7.163], [-7.965, -8.095, -7.158], [-3.902, -7.98, -7.086], [-11.987, -12.029, -7.038], [-8.119, -4.049, -6.974], [-8.032, -6.098, -5.671], [-8.032, -2.005, -5.644], [-4.006, -5.967, -5.694], [-4.023, -1.976, -5.721], [-8.035, -10.074, -5.713], [-3.998, -9.997, -5.668], [-6.02, -10.033, -4.257], [-6.02, -6.02, -4.257], [-10.033, -10.033, -4.257], [-2.007, -6.02, -4.257], [-2.007, -2.007, -4.257], [-6.02, -2.007, -4.257], [-6.02, -8.027, -2.838], [-6.02, -4.013, -2.838], [-10.033, -8.027, -2.838], [-2.007, -4.013, -2.838], [-2.007, 0.0, -2.838], [-6.02, 0.0, -2.838], [-4.013, -12.04, -1.419], [-4.013, -8.027, -1.419], [-8.027, -12.04, -1.419], [-8.027, -8.027, -1.419], [-8.027, -4.013, -1.419], [-4.013, -4.013, -1.419], [-4.013, -10.033, 0.0], [-4.013, -6.02, 0.0], [-8.027, -10.033, 0.0], [-8.027, -6.02, 0.0], [-8.027, -2.007, 0.0], [-4.013, -2.007, 0.0], [-6.02, -2.007, 1.419], [-10.033, -10.033, 1.419], [-2.007, -2.007, 1.419], [-6.02, -10.033, 1.419], [-6.02, -6.02, 1.419], [-2.007, -6.02, 1.419], [-6.02, 0.0, 2.838], [-10.033, -8.027, 2.838], [-2.007, 0.0, 2.838], [-6.02, -8.027, 2.838], [-6.02, -4.013, 2.838], [-2.007, -4.013, 2.838], [-4.013, -4.013, 4.257], [-8.027, -12.04, 4.257], [-8.027, -4.013, 4.257], [-4.013, -12.04, 4.257], [-4.013, -8.027, 4.257], [-8.027, -8.027, 4.257], [-4.007, -2.013, 5.671], [-8.05, -10.03, 5.689], [-8.036, -2.006, 5.698], [-3.957, -10.044, 5.666], [-4.037, -6.019, 5.665], [-8.029, -6.006, 5.693], [-5.984, -10.058, 7.011], [-2.043, -6.04, 7.083], [-6.015, -5.958, 7.123], [-6.0, -1.958, 7.099], [-2.031, -2.072, 7.13], [-10.032, -10.032, 7.199], [-5.967, -8.056, 8.391], [-1.977, -0.005, 8.435], [-6.037, -3.909, 8.558], [-2.144, -4.104, 8.574], [-10.047, -7.977, 8.589], [-5.901, -0.017, 8.63], [-7.914, -8.088, 9.843], [-8.104, -4.091, 9.908], [-8.03, -0.07, 9.882], [-4.093, -7.929, 9.98], [-7.83, -11.991, 10.064], [-4.115, -3.924, 10.134], [-4.123, -10.06, 11.168], [-7.37, -6.102, 11.178], [-8.704, -2.069, 11.182], [-4.763, -5.939, 11.445], [-7.615, -9.933, 11.461], [-3.607, -1.892, 11.554], [-9.978, -10.313, 12.491], [-6.122, -0.161, 12.979], [-8.808, -6.786, 13.085], [-7.273, -3.144, 12.983], [-2.54, -4.125, 13.469], [-1.154, -0.082, 13.497], [-1.81, -2.082, 13.543], [-3.876, -8.125, 13.553], [-3.221, -6.129, 13.649], [-4.608, -10.088, 13.652], [-6.469, -7.352, 13.934], [-5.301, -3.282, 14.022], [-4.5, -1.238, 14.05], [-7.222, -9.307, 14.05], [-7.855, -11.332, 14.069], [-5.898, -5.381, 14.078], [-7.346, -0.48, 14.294], [-10.166, -8.561, 14.551], [-8.906, -4.566, 14.576], [-3.66, -3.784, 15.111], [-6.304, -11.859, 15.176], [-4.949, -7.792, 15.234], [-8.386, -9.065, 15.759], [-7.72, -7.07, 15.585], [-5.8, -1.011, 15.766], [-7.095, -5.041, 15.76], [-6.424, -3.021, 15.773], [-9.066, -11.104, 15.752], [-2.493, -6.295, 16.178], [-3.737, -10.375, 16.188], [-1.091, -2.239, 16.271], [-1.86, -4.268, 16.317], [-0.404, -0.287, 16.238], [-3.186, -8.3, 16.348], [-5.245, -5.503, 16.725], [-6.563, -9.532, 16.76], [-3.903, -1.512, 16.727], [-9.537, -8.808, 17.446], [-6.885, -0.784, 17.548], [-8.208, -4.784, 17.445], [-3.575, -6.053, 17.957], [-4.864, -10.069, 17.949], [-2.269, -2.032, 17.992], [-4.34, -8.043, 18.065], [-5.61, -12.08, 17.941], [-2.986, -4.016, 18.008], [-6.924, -7.275, 18.401], [-8.255, -11.302, 18.346], [-5.606, -3.26, 18.399], [-7.726, -9.259, 18.515], [-5.033, -1.216, 18.506], [-6.365, -5.238, 18.501], [-9.739, -6.507, 18.961], [-11.061, -10.49, 19.016], [-8.411, -2.516, 18.992], [-6.053, -9.82, 19.66], [-3.39, -1.749, 19.731], [-4.703, -5.778, 19.689], [-8.079, -7.054, 20.171], [-9.378, -11.058, 20.144], [-6.743, -3.038, 20.192], [-8.854, -9.014, 20.298], [-6.143, -1.001, 20.303], [-7.514, -5.01, 20.267], [-3.402, -8.267, 20.704], [-0.732, -0.245, 20.608], [-2.05, -4.258, 20.599], [-4.199, -10.269, 20.747], [-1.538, -2.221, 20.721], [-2.84, -6.236, 20.708], [-6.208, -7.525, 21.133], [-7.607, -11.508, 21.235], [-4.939, -3.477, 21.268], [-10.524, -10.782, 21.919], [-7.898, -2.758, 21.954], [-9.201, -6.765, 21.947]]}}, {"contact_face": "(001)", "contact_strains_percent": [-5.7, -5.7], "area_angstrom2": 64.4, "formula": "Ge64Mo48N24", "electron_barrier_eV": 0.52, "hole_barrier_eV": 0.14, "interface_energy_J_per_m2": 0.64, "k_mesh": [4, 4, 1], "largest_force_eV_per_angstrom": 0.036, "relaxation_settled": true, "thickest_mixed_layer_angstrom": 0.0, "contact_atoms": 72, "contact_atoms_over_3.6_angstrom_from_the_semiconductors": 48, "structure_from_the_learned_potential": {"lattice_angstrom": [[8.027, 0.0, 0.0], [0.0, 8.027, 0.0], [1.985, -2.021, 35.52]], "species": ["N", "N", "N", "N", "Mo", "Mo", "Mo", "Mo", "Mo", "Mo", "Mo", "Mo", "Mo", "Mo", "Mo", "Mo", "Mo", "Mo", "Mo", "Mo", "N", "N", "N", "N", "Ge", "Ge", "Ge", "Ge", "Ge", "Ge", "Ge", "Ge", "Ge", "Ge", "Ge", "Ge", "Ge", "Ge", "Ge", "Ge", "Ge", "Ge", "Ge", "Ge", "Ge", "Ge", "Ge", "Ge", "Ge", "Ge", "Ge", "Ge", "Ge", "Ge", "Ge", "Ge", "Ge", "Ge", "Ge", "Ge", "Ge", "Ge", "Ge", "Ge", "Ge", "Ge", "Ge", "Ge", "Ge", "Ge", "Ge", "Ge", "Ge", "Ge", "Ge", "Ge", "Ge", "Ge", "Ge", "Ge", "Ge", "Ge", "Ge", "Ge", "Ge", "Ge", "Ge", "Ge", "N", "N", "N", "N", "Mo", "Mo", "Mo", "Mo", "Mo", "Mo", "Mo", "Mo", "Mo", "Mo", "Mo", "Mo", "Mo", "Mo", "Mo", "Mo", "N", "N", "N", "N", "N", "N", "N", "N", "Mo", "Mo", "Mo", "Mo", "Mo", "Mo", "Mo", "Mo", "Mo", "Mo", "Mo", "Mo", "Mo", "Mo", "Mo", "Mo", "N", "N", "N", "N"], "cartesian_positions_angstrom": [[4.025, 6.034, -13.949], [4.024, 2.021, -13.949], [8.038, 2.021, -13.949], [8.038, 6.034, -13.949], [8.038, 8.041, -13.717], [4.024, 4.028, -13.716], [4.025, 8.041, -13.716], [8.039, 4.028, -13.715], [2.019, 6.034, -13.674], [6.032, 2.021, -13.674], [2.019, 2.019, -13.674], [6.032, 6.032, -13.673], [2.018, 0.019, -11.757], [6.032, 8.045, -11.757], [6.032, 4.032, -11.756], [8.041, 6.032, -11.77], [2.018, 4.031, -11.755], [8.04, 2.018, -11.77], [4.028, 2.018, -11.77], [4.027, 6.032, -11.77], [8.037, 8.038, -11.578], [4.024, 4.024, -11.577], [4.024, 8.038, -11.577], [8.037, 4.024, -11.576], [6.025, 2.016, -9.973], [2.011, 6.03, -9.973], [6.025, 6.03, -9.973], [2.011, 2.016, -9.973], [2.012, 4.019, -8.526], [6.028, 4.019, -8.526], [2.012, 8.033, -8.526], [6.028, 8.033, -8.525], [4.019, 4.017, -7.112], [8.033, 4.017, -7.11], [8.033, 8.03, -7.109], [4.019, 8.03, -7.111], [4.014, 6.023, -5.687], [4.014, 2.01, -5.687], [0.001, 6.023, -5.686], [0.001, 2.01, -5.686], [6.02, 2.007, -4.257], [6.02, 6.02, -4.257], [2.007, 2.007, -4.257], [2.007, 6.02, -4.257], [6.02, 4.013, -2.838], [6.02, 8.027, -2.838], [2.007, 4.013, -2.838], [2.007, 8.027, -2.838], [0.0, 0.0, -1.419], [0.0, 4.013, -1.419], [4.013, 0.0, -1.419], [4.013, 4.013, -1.419], [0.0, 2.007, 0.0], [0.0, 6.02, 0.0], [4.013, 2.007, 0.0], [4.013, 6.02, 0.0], [2.007, 6.02, 1.419], [2.007, 2.007, 1.419], [6.02, 6.02, 1.419], [6.02, 2.007, 1.419], [2.007, 8.027, 2.838], [2.007, 4.013, 2.838], [6.02, 8.027, 2.838], [6.02, 4.013, 2.838], [4.013, 4.013, 4.257], [4.013, 0.0, 4.257], [8.027, 4.013, 4.257], [8.027, 0.0, 4.257], [4.009, 6.019, 5.684], [4.009, 2.006, 5.684], [8.022, 6.019, 5.684], [8.022, 2.006, 5.684], [2.002, 2.001, 7.113], [6.014, 2.001, 7.113], [6.014, 6.014, 7.113], [2.002, 6.014, 7.113], [6.014, 8.02, 8.537], [2.0, 8.02, 8.536], [2.0, 4.006, 8.536], [6.014, 4.006, 8.537], [8.02, 8.02, 9.95], [8.02, 4.007, 9.95], [4.006, 4.007, 9.95], [4.006, 8.02, 9.95], [8.015, 2.001, 11.397], [8.015, 6.014, 11.397], [4.002, 2.001, 11.397], [4.002, 6.014, 11.397], [6.012, 4.003, 13.007], [6.011, 8.017, 13.008], [1.998, 4.003, 13.008], [1.998, 8.017, 13.008], [4.005, 4.008, 13.194], [4.005, 8.02, 13.195], [8.019, -0.005, 13.197], [8.019, 4.006, 13.198], [6.013, 1.998, 13.201], [6.013, 6.012, 13.202], [2.001, 1.998, 13.201], [2.0, 6.012, 13.201], [8.019, 2.002, 15.103], [4.005, 6.015, 15.104], [8.019, 6.012, 15.104], [4.005, 1.999, 15.105], [6.012, 8.02, 15.149], [6.011, 4.007, 15.149], [2.002, 4.007, 15.149], [2.0, 8.02, 15.149], [6.011, 6.015, 15.38], [6.011, 2.001, 15.38], [1.997, 2.001, 15.379], [1.997, 6.015, 15.38], [8.018, 2.003, 17.247], [8.018, 6.016, 17.247], [4.005, 2.003, 17.247], [4.005, 6.016, 17.247], [8.017, 8.023, 17.502], [8.017, 4.01, 17.502], [4.003, 8.023, 17.501], [4.003, 4.01, 17.501], [6.012, 2.004, 17.549], [6.012, 6.017, 17.549], [1.998, 2.004, 17.549], [1.998, 6.017, 17.549], [6.01, 8.026, 19.403], [6.01, 4.013, 19.403], [1.997, 8.026, 19.403], [1.997, 4.013, 19.403], [4.005, 2.005, 19.452], [4.004, 6.018, 19.453], [8.018, 2.004, 19.452], [8.018, 6.018, 19.453], [4.002, 4.011, 19.708], [4.002, 8.025, 19.708], [8.015, 4.011, 19.708], [8.015, 8.025, 19.708]]}, "structure_relaxed_in_r2scan": {"lattice_angstrom": [[8.027, 0.0, 0.0], [0.0, 8.027, 0.0], [1.996, -2.015, 35.83]], "species": ["N", "N", "N", "N", "Mo", "Mo", "Mo", "Mo", "Mo", "Mo", "Mo", "Mo", "Mo", "Mo", "Mo", "Mo", "Mo", "Mo", "Mo", "Mo", "N", "N", "N", "N", "Ge", "Ge", "Ge", "Ge", "Ge", "Ge", "Ge", "Ge", "Ge", "Ge", "Ge", "Ge", "Ge", "Ge", "Ge", "Ge", "Ge", "Ge", "Ge", "Ge", "Ge", "Ge", "Ge", "Ge", "Ge", "Ge", "Ge", "Ge", "Ge", "Ge", "Ge", "Ge", "Ge", "Ge", "Ge", "Ge", "Ge", "Ge", "Ge", "Ge", "Ge", "Ge", "Ge", "Ge", "Ge", "Ge", "Ge", "Ge", "Ge", "Ge", "Ge", "Ge", "Ge", "Ge", "Ge", "Ge", "Ge", "Ge", "Ge", "Ge", "Ge", "Ge", "Ge", "Ge", "N", "N", "N", "N", "Mo", "Mo", "Mo", "Mo", "Mo", "Mo", "Mo", "Mo", "Mo", "Mo", "Mo", "Mo", "Mo", "Mo", "Mo", "Mo", "N", "N", "N", "N", "N", "N", "N", "N", "Mo", "Mo", "Mo", "Mo", "Mo", "Mo", "Mo", "Mo", "Mo", "Mo", "Mo", "Mo", "Mo", "Mo", "Mo", "Mo", "N", "N", "N", "N"], "cartesian_positions_angstrom": [[4.017, 6.023, -14.169], [4.017, 2.01, -14.169], [8.03, 2.01, -14.169], [8.03, 6.023, -14.169], [8.03, 8.029, -13.879], [4.016, 4.016, -13.878], [4.016, 8.029, -13.879], [8.029, 4.016, -13.878], [2.01, 6.02, -13.8], [6.023, 2.007, -13.8], [2.01, 2.008, -13.8], [6.023, 6.021, -13.8], [2.01, 0.001, -12.005], [6.023, 8.028, -12.005], [6.023, 4.014, -12.004], [8.029, 6.022, -11.904], [2.01, 4.015, -12.005], [8.029, 2.009, -11.904], [4.015, 2.009, -11.904], [4.016, 6.022, -11.904], [8.03, 8.029, -11.767], [4.016, 4.016, -11.766], [4.016, 8.029, -11.767], [8.03, 4.016, -11.766], [6.025, 2.007, -10.02], [2.012, 6.021, -10.02], [6.025, 6.021, -10.02], [2.012, 2.007, -10.02], [2.006, 4.014, -8.555], [6.02, 4.014, -8.554], [2.006, 8.027, -8.554], [6.02, 8.027, -8.554], [4.013, 4.013, -7.126], [8.027, 4.013, -7.126], [8.027, 8.027, -7.126], [4.013, 8.027, -7.126], [4.013, 6.02, -5.693], [4.013, 2.006, -5.693], [-0.0, 6.02, -5.693], [-0.0, 2.006, -5.693], [6.02, 2.007, -4.257], [6.02, 6.02, -4.257], [2.007, 2.007, -4.257], [2.007, 6.02, -4.257], [6.02, 4.013, -2.838], [6.02, 8.027, -2.838], [2.007, 4.013, -2.838], [2.007, 8.027, -2.838], [0.0, 0.0, -1.419], [0.0, 4.013, -1.419], [4.013, 0.0, -1.419], [4.013, 4.013, -1.419], [0.0, 2.007, 0.0], [0.0, 6.02, 0.0], [4.013, 2.007, 0.0], [4.013, 6.02, 0.0], [2.007, 6.02, 1.419], [2.007, 2.007, 1.419], [6.02, 6.02, 1.419], [6.02, 2.007, 1.419], [2.007, 8.027, 2.838], [2.007, 4.013, 2.838], [6.02, 8.027, 2.838], [6.02, 4.013, 2.838], [4.013, 4.013, 4.257], [4.013, 0.0, 4.257], [8.027, 4.013, 4.257], [8.027, 0.0, 4.257], [4.013, 6.02, 5.685], [4.013, 2.007, 5.685], [8.026, 6.02, 5.685], [8.026, 2.007, 5.685], [2.006, 2.007, 7.117], [6.02, 2.007, 7.117], [6.02, 6.021, 7.117], [2.006, 6.021, 7.117], [6.019, 8.028, 8.547], [2.005, 8.028, 8.547], [2.006, 4.014, 8.547], [6.019, 4.014, 8.547], [8.025, 8.026, 9.971], [8.025, 4.013, 9.97], [4.012, 4.013, 9.971], [4.012, 8.026, 9.97], [8.02, 2.006, 11.433], [8.02, 6.019, 11.433], [4.006, 2.006, 11.433], [4.006, 6.019, 11.433], [6.014, 4.011, 13.171], [6.014, 8.024, 13.171], [2.001, 4.011, 13.171], [2.001, 8.024, 13.171], [4.008, 4.007, 13.407], [4.008, 8.022, 13.406], [8.021, -0.006, 13.406], [8.021, 4.009, 13.406], [6.015, 2.004, 13.31], [6.015, 6.017, 13.31], [2.002, 2.004, 13.31], [2.002, 6.017, 13.31], [8.021, 2.004, 15.204], [4.008, 6.017, 15.204], [8.021, 6.018, 15.204], [4.008, 2.005, 15.204], [6.014, 8.023, 15.282], [6.015, 4.01, 15.282], [2.001, 4.01, 15.282], [2.002, 8.023, 15.282], [6.014, 6.016, 15.57], [6.014, 2.003, 15.57], [2.0, 2.003, 15.57], [2.0, 6.016, 15.57], [8.02, 2.002, 17.375], [8.02, 6.016, 17.376], [4.007, 2.002, 17.375], [4.007, 6.016, 17.376], [8.019, 8.022, 17.642], [8.019, 4.009, 17.642], [4.006, 8.022, 17.642], [4.006, 4.009, 17.642], [6.013, 2.002, 17.721], [6.013, 6.016, 17.721], [2.0, 2.002, 17.721], [2.0, 6.016, 17.721], [6.013, 8.022, 19.51], [6.013, 4.009, 19.51], [2.0, 8.022, 19.51], [2.0, 4.009, 19.51], [4.007, 2.002, 19.587], [4.007, 6.016, 19.587], [8.02, 2.002, 19.587], [8.02, 6.015, 19.587], [4.006, 4.008, 19.855], [4.006, 8.022, 19.855], [8.019, 4.008, 19.855], [8.019, 8.022, 19.855]]}}], "notes_on_the_results": {"notes": ["at hole barriers under 0.02 eV the Fermi level is inside r²SCAN's own valence band, whose holes may hold the barrier up", "the search could add or remove atoms at the chemical potentials given, as if from a reservoir, and the interface energy includes what that gained; had the two crystals been their only source, with pure elements left over, the same cells would give 1.14 J/m², or less if those elements reacted in turn", "the learned potential has this contact's own cell up to 4% from r²SCAN's, so its choice of cells, and the strain energy that the interface energy rests on, are less sure"]}, "run_times": ["structure search with the learned potential PET-MAD, 8 runs (136 to 209 atoms): 717 to 1,333 s each on 16 vCPUs (AMD EPYC, Intel Xeon).", "r²SCAN relaxation in our DFT code, 2 runs (136 to 200 atoms): 365 to 1,028 s each on 16 vCPUs (AMD EPYC).", "r²SCAN single point in our DFT code (200 atoms): 294 s on 60 vCPUs (AMD EPYC).", "r²SCAN relaxation in our DFT code, 2 runs (206 to 209 atoms): 379 to 715 s each on 60 vCPUs (AMD EPYC).", "r²SCAN single point in our DFT code, 2 runs (206 to 209 atoms): 119 to 315 s each on 60 vCPUs (AMD EPYC).", "r²SCAN single point in our DFT code (136 atoms): 251 s on 16 vCPUs (AMD EPYC)."]}